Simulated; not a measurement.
{"formula": "BaMo2(P2O7)2", "space_group": "C2/c", "property": "infrared spectrum", "method": {"name": "r²SCAN+U (U = 2.7 eV on Mo), from the harmonic vibrations at Γ and the Born charges, with those charges from Berry phases, and with the electronic permittivity in HSE06", "program": "dft", "known_error": "In our tests of r²SCAN on 200 measured infrared and Raman lines of 41 crystals, half of the frequencies were within 1.6% and nine in ten within 7%, soft ones worst, but no intensity was compared with a measurement; none of those tests was on a magnet."}, "notes": ["In our tests HSE06's electronic permittivity was 5% below the measured one in MnO, and 7 to 25% below PBEsol+U's in four oxides.", "By symmetry, the optical modes are 28Ag + 29Bg, seen in Raman spectra alone; and 33Au + 33Bu, seen in infrared spectra alone.", "Only a few kinds of bond are examined in naming a mode's motion, so it may also stretch others.", "The magnetic order has less symmetry than the atoms, and the modes are averaged over its domains, so any splitting that it causes is left out.", "The lines are at their harmonic, transverse frequencies. Stability away from Γ wasn't calculated. Intensities are areas, averaged over directions and for a mole of the formula as it's written. A relative one has the largest as 100, and is null where symmetry forbids the line. Brackets give the direction of the field that is absorbed. Only the main shares of the kinetic energy are given.", "The remaining notes are on the crystal's structure and ground state.", "The gap in r²SCAN+U may be too narrow, but a U on Mo or W can also open a gap in a crystal that is really a metal.", "r²SCAN+U can choose the wrong magnetic order, or give one to a crystal that really has none."], "caution": "Some of these results are doubtful; see the notes after them.", "structure": {"cell": {"a": 10.884, "b": 10.68, "c": 9.871, "beta": 103.68}, "sites": [["Ba", "4c", 0.25, 0.25, 0], ["Mo", "4a", 0, 0, 0], ["Mo", "4e", 0, 0.4507, 0.25], ["P", "8f", 0.055, 0.3086, 0.5588], ["P", "8f", 0.2239, 0.0454, 0.301], ["O", "8f", 0.0154, 0.1783, 0.5937], ["O", "8f", 0.0379, 0.402, 0.9018], ["O", "8f", 0.0632, 0.3193, 0.4093], ["O", "8f", 0.1342, 0.0859, 0.1659], ["O", "8f", 0.1622, 0.0131, 0.4182], ["O", "8f", 0.1851, 0.4405, 0.2125], ["O", "8f", 0.1917, 0.3291, 0.6609]], "relaxed_in": "r²SCAN+U (U = 2.7 eV on Mo)", "starting_structure": "a measured one from the Crystallography Open Database"}, "values": {"infrared_active_lines": 66, "strongest_line_cm-1": 1136, "its_intensity_km_per_mol": 2163, "total_intensity_km_per_mol": 17028, "highest_polar_longitudinal_frequency_cm-1": 1244, "lines": [{"frequency_cm-1": 30, "symmetry": "Bu (⊥ b)", "relative_intensity": 2, "raman_active": false, "kinetic_energy": "Ba 80%"}, {"frequency_cm-1": 44, "symmetry": "Au (∥ b)", "relative_intensity": 0, "raman_active": false, "kinetic_energy": "Ba 96%"}, {"frequency_cm-1": 75, "symmetry": "Bu (⊥ b)", "relative_intensity": 0, "raman_active": false, "kinetic_energy": "Ba 78%"}, {"frequency_cm-1": 79, "symmetry": "Au (∥ b)", "relative_intensity": 0, "raman_active": false, "kinetic_energy": "Ba 52%, O 29%, P 15%"}, {"frequency_cm-1": 82, "symmetry": "Au (∥ b)", "relative_intensity": 2, "raman_active": false, "kinetic_energy": "Ba 76%"}, {"frequency_cm-1": 95, "symmetry": "Bg", "relative_intensity": null, "raman_active": true, "kinetic_energy": "O 71%, P 23%"}, {"frequency_cm-1": 98, "symmetry": "Bu (⊥ b)", "relative_intensity": 0, "raman_active": false, "kinetic_energy": "O 49%, Mo 22%, Ba 19%"}, {"frequency_cm-1": 105, "symmetry": "Ag", "relative_intensity": null, "raman_active": true, "kinetic_energy": "O 84%"}, {"frequency_cm-1": 105, "symmetry": "Bg", "relative_intensity": null, "raman_active": true, "kinetic_energy": "O 57%, Mo 33%"}, {"frequency_cm-1": 106, "symmetry": "Au (∥ b)", "relative_intensity": 0, "raman_active": false, "kinetic_energy": "O 65%, Mo 20%"}, {"frequency_cm-1": 111, "symmetry": "Bu (⊥ b)", "relative_intensity": 1, "raman_active": false, "kinetic_energy": "Ba 39%, O 31%, Mo 22%"}, {"frequency_cm-1": 112, "symmetry": "Ag", "relative_intensity": null, "raman_active": true, "kinetic_energy": "O 87%"}, {"frequency_cm-1": 126, "symmetry": "Bu (⊥ b)", "relative_intensity": 1, "raman_active": false, "kinetic_energy": "O 55%, Ba 19%, Mo 19%"}, {"frequency_cm-1": 131, "symmetry": "Au (∥ b)", "relative_intensity": 0, "raman_active": false, "kinetic_energy": "Ba 38%, O 36%"}, {"frequency_cm-1": 134, "symmetry": "Ag", "relative_intensity": null, "raman_active": true, "kinetic_energy": "O 45%, Mo 31%, P 24%"}, {"frequency_cm-1": 138, "symmetry": "Bg", "relative_intensity": null, "raman_active": true, "kinetic_energy": "O 76%"}, {"frequency_cm-1": 140, "symmetry": "Bu (⊥ b)", "relative_intensity": 0, "raman_active": false, "kinetic_energy": "O 59%, Mo 22%"}, {"frequency_cm-1": 144, "symmetry": "Bg", "relative_intensity": null, "raman_active": true, "kinetic_energy": "O 75%"}, {"frequency_cm-1": 149, "symmetry": "Ag", "relative_intensity": null, "raman_active": true, "kinetic_energy": "O 75%, P 15%"}, {"frequency_cm-1": 153, "symmetry": "Bu (⊥ b)", "relative_intensity": 0, "raman_active": false, "kinetic_energy": "O 69%, P 23%"}, {"frequency_cm-1": 154, "symmetry": "Bg", "relative_intensity": null, "raman_active": true, "kinetic_energy": "O 56%, P 26%, Mo 18%", "motion": "shifts P₂O₇ groups"}, {"frequency_cm-1": 155, "symmetry": "Au (∥ b)", "relative_intensity": 0, "raman_active": false, "kinetic_energy": "O 65%, Mo 28%"}, {"frequency_cm-1": 156, "symmetry": "Au (∥ b)", "relative_intensity": 0, "raman_active": false, "kinetic_energy": "O 63%, Mo 17%, P 15%"}, {"frequency_cm-1": 159, "symmetry": "Ag", "relative_intensity": null, "raman_active": true, "kinetic_energy": "O 82%, P 17%"}, {"frequency_cm-1": 166, "symmetry": "Bg", "relative_intensity": null, "raman_active": true, "kinetic_energy": "O 65%, Mo 18%, P 17%"}, {"frequency_cm-1": 176, "symmetry": "Au (∥ b)", "relative_intensity": 0, "raman_active": false, "kinetic_energy": "O 76%"}, {"frequency_cm-1": 176, "symmetry": "Bu (⊥ b)", "relative_intensity": 2, "raman_active": false, "kinetic_energy": "O 73%"}, {"frequency_cm-1": 187, "symmetry": "Ag", "relative_intensity": null, "raman_active": true, "kinetic_energy": "O 76%, P 23%"}, {"frequency_cm-1": 195, "symmetry": "Bu (⊥ b)", "relative_intensity": 2, "raman_active": false, "kinetic_energy": "Mo 49%, O 46%"}, {"frequency_cm-1": 195, "symmetry": "Bg", "relative_intensity": null, "raman_active": true, "kinetic_energy": "O 79%, P 16%", "motion": "bends P₂O₇ groups"}, {"frequency_cm-1": 199, "symmetry": "Ag", "relative_intensity": null, "raman_active": true, "kinetic_energy": "O 62%, Mo 26%"}, {"frequency_cm-1": 199, "symmetry": "Au (∥ b)", "relative_intensity": 0, "raman_active": false, "kinetic_energy": "O 60%, Mo 31%"}, {"frequency_cm-1": 205, "symmetry": "Bg", "relative_intensity": null, "raman_active": true, "kinetic_energy": "O 87%"}, {"frequency_cm-1": 206, "symmetry": "Au (∥ b)", "relative_intensity": 2, "raman_active": false, "kinetic_energy": "O 46%, Mo 35%, P 19%"}, {"frequency_cm-1": 215, "symmetry": "Bu (⊥ b)", "relative_intensity": 0, "raman_active": false, "kinetic_energy": "Mo 53%, O 42%"}, {"frequency_cm-1": 217, "symmetry": "Au (∥ b)", "relative_intensity": 0, "raman_active": false, "kinetic_energy": "Mo 46%, O 43%"}, {"frequency_cm-1": 219, "symmetry": "Bu (⊥ b)", "relative_intensity": 3, "raman_active": false, "kinetic_energy": "O 70%, Mo 21%"}, {"frequency_cm-1": 238, "symmetry": "Au (∥ b)", "relative_intensity": 0, "raman_active": false, "kinetic_energy": "O 66%, Mo 25%", "motion": "bends P₂O₇ groups"}, {"frequency_cm-1": 258, "symmetry": "Bu (⊥ b)", "relative_intensity": 3, "raman_active": false, "kinetic_energy": "Mo 59%, O 35%"}, {"frequency_cm-1": 269, "symmetry": "Ag", "relative_intensity": null, "raman_active": true, "kinetic_energy": "O 87%", "motion": "bends P₂O₇ groups"}, {"frequency_cm-1": 272, "symmetry": "Bu (⊥ b)", "relative_intensity": 4, "raman_active": false, "kinetic_energy": "O 72%, Mo 20%"}, {"frequency_cm-1": 273, "symmetry": "Au (∥ b)", "relative_intensity": 1, "raman_active": false, "kinetic_energy": "O 72%, Mo 21%"}, {"frequency_cm-1": 284, "symmetry": "Bg", "relative_intensity": null, "raman_active": true, "kinetic_energy": "O 65%, Mo 22%"}, {"frequency_cm-1": 285, "symmetry": "Ag", "relative_intensity": null, "raman_active": true, "kinetic_energy": "O 78%, P 21%"}, {"frequency_cm-1": 299, "symmetry": "Bg", "relative_intensity": null, "raman_active": true, "kinetic_energy": "O 61%, Mo 26%"}, {"frequency_cm-1": 304, "symmetry": "Bg", "relative_intensity": null, "raman_active": true, "kinetic_energy": "O 77%"}, {"frequency_cm-1": 313, "symmetry": "Bu (⊥ b)", "relative_intensity": 20, "raman_active": false, "kinetic_energy": "O 61%, Mo 30%"}, {"frequency_cm-1": 314, "symmetry": "Ag", "relative_intensity": null, "raman_active": true, "kinetic_energy": "O 68%, Mo 19%"}, {"frequency_cm-1": 315, "symmetry": "Au (∥ b)", "relative_intensity": 12, "raman_active": false, "kinetic_energy": "O 56%, Mo 28%, P 16%"}, {"frequency_cm-1": 319, "symmetry": "Bu (⊥ b)", "relative_intensity": 11, "raman_active": false, "kinetic_energy": "O 52%, Mo 34%"}, {"frequency_cm-1": 330, "symmetry": "Au (∥ b)", "relative_intensity": 2, "raman_active": false, "kinetic_energy": "O 61%, Mo 25%"}, {"frequency_cm-1": 346, "symmetry": "Bu (⊥ b)", "relative_intensity": 7, "raman_active": false, "kinetic_energy": "O 81%", "motion": "bends P₂O₇ groups"}, {"frequency_cm-1": 347, "symmetry": "Ag", "relative_intensity": null, "raman_active": true, "kinetic_energy": "O 93%", "motion": "bends P₂O₇ groups"}, {"frequency_cm-1": 352, "symmetry": "Bg", "relative_intensity": null, "raman_active": true, "kinetic_energy": "O 82%", "motion": "bends P₂O₇ groups"}, {"frequency_cm-1": 355, "symmetry": "Au (∥ b)", "relative_intensity": 0, "raman_active": false, "kinetic_energy": "O 86%", "motion": "bends P₂O₇ groups"}, {"frequency_cm-1": 365, "symmetry": "Bu (⊥ b)", "relative_intensity": 4, "raman_active": false, "kinetic_energy": "O 78%", "motion": "bends P₂O₇ groups"}, {"frequency_cm-1": 370, "symmetry": "Au (∥ b)", "relative_intensity": 6, "raman_active": false, "kinetic_energy": "O 75%", "motion": "bends P₂O₇ groups"}, {"frequency_cm-1": 370, "symmetry": "Bg", "relative_intensity": null, "raman_active": true, "kinetic_energy": "O 79%", "motion": "bends P₂O₇ groups"}, {"frequency_cm-1": 379, "symmetry": "Ag", "relative_intensity": null, "raman_active": true, "kinetic_energy": "O 81%, P 19%", "motion": "bends P₂O₇ groups"}, {"frequency_cm-1": 398, "symmetry": "Bg", "relative_intensity": null, "raman_active": true, "kinetic_energy": "O 92%", "motion": "bends P₂O₇ groups"}, {"frequency_cm-1": 406, "symmetry": "Au (∥ b)", "relative_intensity": 0, "raman_active": false, "kinetic_energy": "O 88%", "motion": "bends P₂O₇ groups"}, {"frequency_cm-1": 408, "symmetry": "Ag", "relative_intensity": null, "raman_active": true, "kinetic_energy": "O 93%", "motion": "bends P₂O₇ groups"}, {"frequency_cm-1": 410, "symmetry": "Bu (⊥ b)", "relative_intensity": 1, "raman_active": false, "kinetic_energy": "O 90%", "motion": "bends P₂O₇ groups"}, {"frequency_cm-1": 426, "symmetry": "Bg", "relative_intensity": null, "raman_active": true, "kinetic_energy": "O 96%", "motion": "bends P₂O₇ groups"}, {"frequency_cm-1": 430, "symmetry": "Ag", "relative_intensity": null, "raman_active": true, "kinetic_energy": "O 96%", "motion": "bends P₂O₇ groups"}, {"frequency_cm-1": 431, "symmetry": "Au (∥ b)", "relative_intensity": 0, "raman_active": false, "kinetic_energy": "O 92%", "motion": "bends P₂O₇ groups"}, {"frequency_cm-1": 433, "symmetry": "Bu (⊥ b)", "relative_intensity": 4, "raman_active": false, "kinetic_energy": "O 85%", "motion": "bends P₂O₇ groups"}, {"frequency_cm-1": 492, "symmetry": "Bg", "relative_intensity": null, "raman_active": true, "kinetic_energy": "O 70%, P 28%", "motion": "bends P₂O₇ groups"}, {"frequency_cm-1": 494, "symmetry": "Bu (⊥ b)", "relative_intensity": 7, "raman_active": false, "kinetic_energy": "O 81%", "motion": "bends P₂O₇ groups"}, {"frequency_cm-1": 502, "symmetry": "Ag", "relative_intensity": null, "raman_active": true, "kinetic_energy": "O 79%, P 20%", "motion": "bends P₂O₇ groups"}, {"frequency_cm-1": 502, "symmetry": "Bg", "relative_intensity": null, "raman_active": true, "kinetic_energy": "O 83%", "motion": "bends P₂O₇ groups"}, {"frequency_cm-1": 505, "symmetry": "Bu (⊥ b)", "relative_intensity": 15, "raman_active": false, "kinetic_energy": "O 68%, P 29%", "motion": "bends P₂O₇ groups"}, {"frequency_cm-1": 509, "symmetry": "Au (∥ b)", "relative_intensity": 4, "raman_active": false, "kinetic_energy": "O 79%, P 18%", "motion": "bends P₂O₇ groups"}, {"frequency_cm-1": 510, "symmetry": "Ag", "relative_intensity": null, "raman_active": true, "kinetic_energy": "O 74%, P 26%", "motion": "bends P₂O₇ groups"}, {"frequency_cm-1": 519, "symmetry": "Au (∥ b)", "relative_intensity": 4, "raman_active": false, "kinetic_energy": "O 68%, P 27%", "motion": "bends P₂O₇ groups"}, {"frequency_cm-1": 532, "symmetry": "Ag", "relative_intensity": null, "raman_active": true, "kinetic_energy": "O 73%, P 26%", "motion": "bends P₂O₇ groups"}, {"frequency_cm-1": 533, "symmetry": "Bu (⊥ b)", "relative_intensity": 21, "raman_active": false, "kinetic_energy": "O 66%, P 30%", "motion": "bends P₂O₇ groups"}, {"frequency_cm-1": 542, "symmetry": "Au (∥ b)", "relative_intensity": 4, "raman_active": false, "kinetic_energy": "O 75%, P 23%", "motion": "bends P₂O₇ groups"}, {"frequency_cm-1": 546, "symmetry": "Bg", "relative_intensity": null, "raman_active": true, "kinetic_energy": "O 71%, P 27%", "motion": "bends P₂O₇ groups"}, {"frequency_cm-1": 568, "symmetry": "Bu (⊥ b)", "relative_intensity": 13, "raman_active": false, "kinetic_energy": "O 74%, P 24%", "motion": "bends P₂O₇ groups"}, {"frequency_cm-1": 571, "symmetry": "Bg", "relative_intensity": null, "raman_active": true, "kinetic_energy": "O 73%, P 26%", "motion": "bends P₂O₇ groups"}, {"frequency_cm-1": 575, "symmetry": "Ag", "relative_intensity": null, "raman_active": true, "kinetic_energy": "O 70%, P 30%", "motion": "bends P₂O₇ groups"}, {"frequency_cm-1": 580, "symmetry": "Au (∥ b)", "relative_intensity": 0, "raman_active": false, "kinetic_energy": "O 77%, P 22%", "motion": "bends P₂O₇ groups"}, {"frequency_cm-1": 590, "symmetry": "Bu (⊥ b)", "relative_intensity": 2, "raman_active": false, "kinetic_energy": "O 71%, P 25%", "motion": "bends P₂O₇ groups"}, {"frequency_cm-1": 592, "symmetry": "Bg", "relative_intensity": null, "raman_active": true, "kinetic_energy": "O 70%, P 28%", "motion": "bends P₂O₇ groups"}, {"frequency_cm-1": 593, "symmetry": "Au (∥ b)", "relative_intensity": 22, "raman_active": false, "kinetic_energy": "O 68%, P 28%", "motion": "bends P₂O₇ groups"}, {"frequency_cm-1": 603, "symmetry": "Ag", "relative_intensity": null, "raman_active": true, "kinetic_energy": "O 76%, P 23%", "motion": "bends P₂O₇ groups"}, {"frequency_cm-1": 609, "symmetry": "Bg", "relative_intensity": null, "raman_active": true, "kinetic_energy": "O 68%, P 31%", "motion": "bends P₂O₇ groups"}, {"frequency_cm-1": 617, "symmetry": "Bu (⊥ b)", "relative_intensity": 11, "raman_active": false, "kinetic_energy": "O 65%, P 31%", "motion": "bends P₂O₇ groups"}, {"frequency_cm-1": 621, "symmetry": "Ag", "relative_intensity": null, "raman_active": true, "kinetic_energy": "O 74%, P 24%", "motion": "bends P₂O₇ groups"}, {"frequency_cm-1": 621, "symmetry": "Au (∥ b)", "relative_intensity": 0, "raman_active": false, "kinetic_energy": "O 69%, P 28%", "motion": "bends P₂O₇ groups"}, {"frequency_cm-1": 738, "symmetry": "Au (∥ b)", "relative_intensity": 11, "raman_active": false, "kinetic_energy": "P 52%, O 47%", "motion": "stretches P–O symmetrically"}, {"frequency_cm-1": 742, "symmetry": "Ag", "relative_intensity": null, "raman_active": true, "kinetic_energy": "P 53%, O 47%", "motion": "stretches P–O symmetrically"}, {"frequency_cm-1": 748, "symmetry": "Bu (⊥ b)", "relative_intensity": 2, "raman_active": false, "kinetic_energy": "P 51%, O 49%", "motion": "stretches P–O symmetrically"}, {"frequency_cm-1": 759, "symmetry": "Bg", "relative_intensity": null, "raman_active": true, "kinetic_energy": "O 52%, P 47%", "motion": "stretches P–O symmetrically"}, {"frequency_cm-1": 931, "symmetry": "Bu (⊥ b)", "relative_intensity": 99, "raman_active": false, "kinetic_energy": "O 78%, P 22%", "motion": "stretches P–O"}, {"frequency_cm-1": 934, "symmetry": "Au (∥ b)", "relative_intensity": 17, "raman_active": false, "kinetic_energy": "O 77%, P 23%", "motion": "stretches P–O"}, {"frequency_cm-1": 939, "symmetry": "Ag", "relative_intensity": null, "raman_active": true, "kinetic_energy": "O 79%, P 21%", "motion": "stretches P–O antisymmetrically"}, {"frequency_cm-1": 940, "symmetry": "Bg", "relative_intensity": null, "raman_active": true, "kinetic_energy": "O 78%, P 22%", "motion": "stretches P–O"}, {"frequency_cm-1": 1015, "symmetry": "Bg", "relative_intensity": null, "raman_active": true, "kinetic_energy": "O 89%", "motion": "stretches P–O"}, {"frequency_cm-1": 1015, "symmetry": "Bu (⊥ b)", "relative_intensity": 12, "raman_active": false, "kinetic_energy": "O 83%, P 16%", "motion": "stretches P–O"}, {"frequency_cm-1": 1017, "symmetry": "Ag", "relative_intensity": null, "raman_active": true, "kinetic_energy": "O 88%", "motion": "stretches P–O"}, {"frequency_cm-1": 1020, "symmetry": "Au (∥ b)", "relative_intensity": 23, "raman_active": false, "kinetic_energy": "O 91%", "motion": "stretches P–O"}, {"frequency_cm-1": 1046, "symmetry": "Bu (⊥ b)", "relative_intensity": 40, "raman_active": false, "kinetic_energy": "O 78%, P 22%", "motion": "stretches P–O"}, {"frequency_cm-1": 1057, "symmetry": "Au (∥ b)", "relative_intensity": 22, "raman_active": false, "kinetic_energy": "O 81%, P 19%", "motion": "stretches P–O"}, {"frequency_cm-1": 1059, "symmetry": "Ag", "relative_intensity": null, "raman_active": true, "kinetic_energy": "O 79%, P 21%", "motion": "stretches P–O"}, {"frequency_cm-1": 1060, "symmetry": "Bg", "relative_intensity": null, "raman_active": true, "kinetic_energy": "O 77%, P 23%", "motion": "stretches P–O"}, {"frequency_cm-1": 1066, "symmetry": "Bu (⊥ b)", "relative_intensity": 18, "raman_active": false, "kinetic_energy": "O 70%, P 30%", "motion": "stretches P–O"}, {"frequency_cm-1": 1073, "symmetry": "Au (∥ b)", "relative_intensity": 62, "raman_active": false, "kinetic_energy": "O 65%, P 35%", "motion": "stretches P–O antisymmetrically"}, {"frequency_cm-1": 1090, "symmetry": "Bg", "relative_intensity": null, "raman_active": true, "kinetic_energy": "O 68%, P 32%", "motion": "stretches P–O antisymmetrically"}, {"frequency_cm-1": 1091, "symmetry": "Ag", "relative_intensity": null, "raman_active": true, "kinetic_energy": "O 68%, P 32%", "motion": "stretches P–O"}, {"frequency_cm-1": 1099, "symmetry": "Bu (⊥ b)", "relative_intensity": 71, "raman_active": false, "kinetic_energy": "O 59%, P 41%", "motion": "stretches P–O antisymmetrically"}, {"frequency_cm-1": 1108, "symmetry": "Bg", "relative_intensity": null, "raman_active": true, "kinetic_energy": "O 62%, P 38%", "motion": "stretches P–O antisymmetrically"}, {"frequency_cm-1": 1111, "symmetry": "Au (∥ b)", "relative_intensity": 38, "raman_active": false, "kinetic_energy": "O 58%, P 42%", "motion": "stretches P–O antisymmetrically"}, {"frequency_cm-1": 1123, "symmetry": "Bu (⊥ b)", "relative_intensity": 68, "raman_active": false, "kinetic_energy": "O 62%, P 37%", "motion": "stretches P–O antisymmetrically"}, {"frequency_cm-1": 1132, "symmetry": "Ag", "relative_intensity": null, "raman_active": true, "kinetic_energy": "O 60%, P 40%", "motion": "stretches P–O antisymmetrically"}, {"frequency_cm-1": 1136, "symmetry": "Bu (⊥ b)", "relative_intensity": 100, "raman_active": false, "kinetic_energy": "O 61%, P 39%", "motion": "stretches P–O antisymmetrically"}, {"frequency_cm-1": 1137, "symmetry": "Au (∥ b)", "relative_intensity": 0, "raman_active": false, "kinetic_energy": "O 61%, P 39%", "motion": "stretches P–O antisymmetrically"}, {"frequency_cm-1": 1143, "symmetry": "Bg", "relative_intensity": null, "raman_active": true, "kinetic_energy": "O 61%, P 39%", "motion": "stretches P–O antisymmetrically"}, {"frequency_cm-1": 1147, "symmetry": "Ag", "relative_intensity": null, "raman_active": true, "kinetic_energy": "O 64%, P 36%", "motion": "stretches P–O antisymmetrically"}, {"frequency_cm-1": 1209, "symmetry": "Ag", "relative_intensity": null, "raman_active": true, "kinetic_energy": "O 61%, P 39%", "motion": "stretches P–O antisymmetrically"}, {"frequency_cm-1": 1218, "symmetry": "Au (∥ b)", "relative_intensity": 0, "raman_active": false, "kinetic_energy": "O 61%, P 39%", "motion": "stretches P–O antisymmetrically"}, {"frequency_cm-1": 1235, "symmetry": "Bg", "relative_intensity": null, "raman_active": true, "kinetic_energy": "O 62%, P 38%", "motion": "stretches P–O antisymmetrically"}]}, "ground_state": {"method": "r²SCAN+U", "program": "dft", "energy_above_hull_meV_per_atom": 0, "magnetic_order": "ferrimagnetic", "kind_of_order_is_decided_in_this_method": false}, "notes_on_the_results": {"notes": ["The second strongest line, at 931 cm⁻¹, is 99% as strong as the strongest, so a small error could make them change places.", "The Born charges, as means over directions and each element's atoms, are 2.74 for Ba, 3.56 for Mo, 3.79 for P and −1.79 for O. A line's dipole needn't follow from the mean Born charges, since their principal values run from −3.39 to −0.91 for O.", "The remaining notes are on the crystal's structure and ground state.", "The magnetic order is undecided, since the lowest states are too close to rank with confidence.", "The gap depends on the order: in r²SCAN+U and on the same k-points, another state, with opposed spins and no net moment, has a gap that is 0.08 eV wider."]}, "run_times": {"this_property": ["r²SCAN+U finite-difference Γ-point phonons with their ground state (42 atoms, 18 k-points, spin-polarised): 38 min on 16 vCPUs (Intel Xeon).", "r²SCAN+U single point with Berry-phase polarisation, 127 runs (42 atoms, 3×3×3 k-mesh, spin-polarised): 15 to 98 s each on 16 vCPUs, summing to 97 min.", "HSE06 single point (42 atoms, 9 k-points, spin-polarised): 39 s on 16 vCPUs (AMD EPYC).", "HSE06 DFPT permittivity and Born charges with their ground state (42 atoms, 9 k-points, further k-points of its own for the field's response, spin-polarised): 10 min on 32 vCPUs (Intel Xeon).", "Together these used 42 vCPU-hours."]}}